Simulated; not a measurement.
{"formula": "Sr2Ti2SbAsOF2", "space_group": "I4mm", "property": "relaxed structure and formation energy", "method": {"name": "r²SCAN", "program": "dft", "known_error": "On oxides and halides in our tests, it missed measured formation enthalpies by 0.07 eV per atom and volumes by 1% on average. Its competing phases and elements may have used one too. Put on one zero, their energies agreed within 0.13 meV per atom in nine of ten, but about one magnetic run in fifty ended in another state."}, "notes": ["A learned potential took the relaxation's first steps, and DFT finished it. No distortion of lower symmetry was looked for, except any that an order of spins or orbitals brings, so the crystal may be unstable against one.", "The values with spin–orbit coupling rest on a further run, with no atom moved and the spins started along c. All the others leave it out.", "The hull is built from a list of measured and predicted phases of these elements, in the same method. Most of those were relaxed by a learned potential and then loosely by DFT, which in a few left the potential's cell as it was.", "In our tests the cohesive energies of 22 transition metals missed by 0.4 eV per atom on average, and a compound carries its elements' errors in proportion.", "A label such as Sr1 counts that element's sites, in the structure's order.", "Our list of phases has no other structure of this formula, so none was compared.", "Its gap is called direct or indirect in the zone of the magnetic cell, which is 4 times as large as the crystal's primitive cell and folds its bands.", "r²SCAN can choose the wrong magnetic order, or give one to a crystal that really has none."], "caution": "Some of these results are doubtful; see the notes after them.", "values": {"formation_energy_eV_per_atom": -2.562, "energy_above_hull_meV_per_atom": 0, "cohesive_energy_eV_per_atom": 5.11, "band_gap_eV": 0.11, "gap_is_direct": false, "least_direct_gap_eV": 0.3, "density_g_per_cm3": 5.14, "volume_Å3_per_atom": 18.74, "magnetic_order": "antiferromagnetic", "kind_of_order_is_decided_in_this_method": true, "net_moment_μB_per_formula_unit": 0.0, "formation_energy_with_spin_orbit_eV_per_atom": -2.562, "band_gap_with_spin_orbit_eV": 0.09, "dimensions_of_bonding": 3, "is_polar": true, "nearest_neighbours_Å": {"Ti–O": 2.04, "Sr–F": 2.46, "Ti–As": 2.7, "Ti–Sb": 2.88}, "neighbours": {"Sr1": "4 F at 2.50 Å, 1 O at 3.26 Å and 4 As at 3.29 Å", "Sr2": "4 F at 2.46 Å and 4 Sb at 3.47 Å", "Ti": "2 O at 2.04 Å (176° apart), 2 As at 2.70 Å, 2 Sb at 2.88 Å and 4 Ti at 2.89 Å", "Sb": "4 Ti at 2.88 Å and 4 Sr at 3.47 Å", "As": "4 Ti at 2.70 Å and 4 Sr at 3.29 Å", "O": "4 Ti at 2.04 Å and 1 Sr at 3.26 Å", "F": "4 Sr (2 at 2.46 and 2 at 2.50 Å)"}, "shortest_distances_of_other_pairs_Å": {"Sr–Ti": 3.92}, "lowest_mixture_of_other_formulas": [{"formula": "Sr2Ti2As2OF2", "space_group": "I4/mmm", "share_of_atoms": 0.5, "formation_energy_eV_per_atom": -2.639, "structure_is_from": "the Materials Project"}, {"formula": "Sr2Ti2Sb2OF2", "space_group": "I4/mmm", "share_of_atoms": 0.5, "formation_energy_eV_per_atom": -2.479, "structure_is_from": "the Materials Project"}], "energy_above_that_mixture_meV_per_atom": -3}, "structure": {"cell": {"a": 4.087, "c": 20.195}, "sites": [["Sr", "2a", 0, 0, 0], ["Sr", "2a", 0, 0, 0.3612], ["Ti", "4b", 0, 0.5, 0.1655], ["Sb", "2a", 0, 0, 0.766], ["As", "2a", 0, 0, 0.5784], ["O", "2a", 0, 0, 0.1615], ["F", "4b", 0, 0.5, 0.4287]], "relaxed_in": "r²SCAN", "before_relaxation": {"source": "a calculated one from the Open Quantum Materials Database", "space_group": "I4mm", "cell": {"a": 4.066, "c": 19.897}, "sites": [["Sr", "2a", 0, 0, 0], ["Sr", "2a", 0, 0, 0.3586], ["Ti", "4b", 0, 0.5, 0.1649], ["Sb", "2a", 0, 0, 0.7662], ["As", "2a", 0, 0, 0.5769], ["O", "2a", 0, 0, 0.1602], ["F", "4b", 0, 0.5, 0.4274]]}}, "notes_on_the_results": {"notes": ["Through its 4 As, 1 O and 4 F, Sr1 shares faces with 4 Sr and 4 Ti, edges with 4 Sr, and corners with 4 Sr and 8 Ti. Through its 4 F, Sr2 shares edges with 4 Sr, and corners with 4 Sr (Sr–F–Sr 113°). Through its 2 As and 2 O, Ti shares faces with 2 Sr, edges with 4 Ti, and corners with 4 Sr and 4 Ti (Ti–As/O–Ti 99 to 176°). That count leaves out Sb.", "The formation energy is relative to fcc Sr (ferromagnetic in r²SCAN, unlike the real metal; the moments lower that metal by about 8 meV per Sr atom), ω-Ti (lower in r²SCAN than its usual form), rhombohedral Sb, black As (not its usual form), O₂ molecules and F₂ molecules.", "In its magnetic order, a distortion shifts atoms by up to 0.03 Å, which is averaged out in the structure that is given.", "Spin–orbit coupling changes the gap by at most a third, and on average narrows the direct gaps by under a third of the least one, so the bands are taken not to be inverted by it. Its band edges weren't searched for again with spin–orbit coupling, so its gap with that may be too wide.", "Without a U, the gap in r²SCAN of a compound with moments on an open d shell can be several times too narrow."]}, "run_times": {"relaxation_and_ground_state": ["The learned potential PET-MAD, first guess at the structure, which DFT may not use (9 atoms): 12 s on 4 vCPUs (Intel Xeon).", "r²SCAN single point, 6 runs (9 atoms): from 13 s (256 k-points, light settings) to 47 s (576 k-points, spin-polarised) on 4 vCPUs (AMD EPYC), summing to 2.7 min.", "r²SCAN single point, 11 runs (spin-polarised): from 13 s (18 atoms, 128 k-points, light settings) to 92 s (36 atoms, 98 k-points) on 16 vCPUs (AMD EPYC), summing to 6.8 min.", "r²SCAN relaxation, 3 runs (spin-polarised): from 20 s (9 atoms, 243 k-points, 6 steps) to 43 s (36 atoms, 32 k-points, 5 steps) on 16 vCPUs (AMD EPYC), summing to 89 s.", "r²SCAN single point with band energies, 3 runs (36 atoms, spin-polarised): from 36 s (18 k-points, bands at 10 k-points) to 3.2 min (98 k-points, bands at 89 k-points) on 16 vCPUs (AMD EPYC), summing to 5.2 min.", "r²SCAN+SOC single point with band energies (36 atoms, 18 k-points, bands at 10 k-points): 12 min on 16 vCPUs (AMD EPYC).", "Together these used 7.1 vCPU-hours."]}}